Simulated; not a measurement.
{"formula": "Zr2Ru3Bi2", "space_group": "R3m", "property": "relaxed structure and formation energy", "method": {"name": "r²SCAN", "program": "dft", "known_error": "On compounds other than oxides and halides in our tests, it missed measured formation enthalpies by 0.06 eV per atom and volumes by 1.6% on average. Its competing phases and elements may have used any of our builds. Put on one zero, their energies agreed within 0.13 meV per atom in nine of ten, but about one magnetic run in fifty ended in another state."}, "notes": ["A learned potential took the relaxation's first steps, and DFT finished it. No distortion of lower symmetry was looked for, except any that an order of spins or orbitals brings, so the crystal may be unstable against one.", "The values with spin–orbit coupling rest on a further run, with no atom moved. All the others leave it out. In our tests on four compounds of Pb, formation energies lay 0.12 eV per atom below measured enthalpies on average without the coupling, and 0.03 below with it.", "The hull is built from a list of measured and predicted phases of these elements, in the same method. Most of those were relaxed by a learned potential and then loosely by DFT, which in a few left the potential's cell as it was.", "In our tests the cohesive energies of 22 transition metals missed by 0.4 eV per atom on average, and a compound carries its elements' errors in proportion.", "Without spin–orbit coupling, which lowers free atoms of Tl, Pb, Bi and Po, the cohesive energy is too high.", "A label such as Zr1 counts that element's sites, in the structure's order.", "The formation energy is relative to ω-Zr (lower in r²SCAN than its usual form), hcp Ru and rhombohedral Bi.", "Our list of phases has no other structure of this formula, so none was compared.", "Without spin–orbit coupling, the gap in r²SCAN of a compound of Pb, Bi or Po can be far wider than the real one, as it is in PbTe and Bi₂Te₃."], "caution": "Some of these results are doubtful; see the notes after them.", "values": {"formation_energy_eV_per_atom": -0.38, "energy_above_hull_meV_per_atom": 31, "cohesive_energy_eV_per_atom": 5.36, "band_gap_eV": 0.38, "gap_is_direct": true, "least_direct_gap_eV": 0.38, "density_g_per_cm3": 11.1, "volume_Å3_per_atom": 19.31, "magnetic_order": "none", "formation_energy_with_spin_orbit_eV_per_atom": -0.329, "band_gap_with_spin_orbit_eV": 0.38, "least_direct_gap_with_spin_orbit_eV": 0.38, "dimensions_of_bonding": 3, "is_polar": true, "nearest_neighbours_Å": {"Ru–Bi": 2.74, "Zr–Ru": 2.76}, "neighbours": {"Zr1": "5 Ru (1 at 2.81, 1 at 2.82 and 3 at 2.85 Å) and 6 Bi (3 at 3.16 and 3 at 3.20 Å)", "Zr2": "7 Ru (3 at 2.76, 1 at 2.79 and 3 at 2.84 Å) and 6 Bi (3 at 3.24 and 3 at 3.35 Å)", "Ru1": "4 Zr (3 at 2.76 and 1 at 2.81 Å), 4 Bi (1 at 2.84 and 3 at 2.86 Å) and 3 Ru at 3.21 Å", "Ru2": "4 Bi (3 at 2.74 and 1 at 2.79 Å), 4 Zr (1 at 2.79 and 3 at 2.85 Å) and 3 Ru at 3.17 Å", "Ru3": "4 Zr (1 at 2.82 and 3 at 2.84 Å), 4 Bi (3 at 2.84 and 1 at 2.89 Å) and 6 Ru (3 at 3.17 and 3 at 3.21 Å)", "Bi1": "7 Ru (3 at 2.74 and 4 at 2.84 Å) and 6 Zr (3 at 3.20 and 3 at 3.35 Å)", "Bi2": "5 Ru (1 at 2.79, 3 at 2.86 and 1 at 2.89 Å) and 6 Zr (3 at 3.16 and 3 at 3.24 Å)"}, "lowest_mixture_of_other_formulas": [{"formula": "ZrRu", "space_group": "Pm-3m", "share_of_atoms": 0.571, "formation_energy_eV_per_atom": -0.72, "structure_is_from": "the Materials Project"}, {"formula": "Bi", "share_of_atoms": 0.286}, {"formula": "Ru", "share_of_atoms": 0.143}], "energy_above_that_mixture_meV_per_atom": 31}, "structure": {"cell": {"a": 4.583, "c": 22.302}, "sites": [["Zr", "3a", 0, 0, 0], ["Zr", "3a", 0, 0, 0.4941], ["Ru", "3a", 0, 0, 0.1258], ["Ru", "3a", 0, 0, 0.619], ["Ru", "3a", 0, 0, 0.8737], ["Bi", "3a", 0, 0, 0.253], ["Bi", "3a", 0, 0, 0.7439]], "relaxed_in": "r²SCAN", "before_relaxation": {"source": "a calculated one from the Open Quantum Materials Database", "space_group": "R3m", "cell": {"a": 4.613, "c": 22.417}, "sites": [["Zr", "3a", 0, 0, 0], ["Zr", "3a", 0, 0, 0.4937], ["Ru", "3a", 0, 0, 0.1254], ["Ru", "3a", 0, 0, 0.619], ["Ru", "3a", 0, 0, 0.8731], ["Bi", "3a", 0, 0, 0.2528], ["Bi", "3a", 0, 0, 0.7436]]}}, "notes_on_the_results": {"notes": ["With a gap as narrow as this crystal's, r²SCAN can put the wrong valley lowest, as it does in Ge.", "No moments survive from a start with parallel spins.", "The band gap is direct, at Γ.", "Spin–orbit coupling changes the gap by at most a third, and on average narrows the direct gaps by under a third of the least one, so the bands are taken not to be inverted by it."]}, "run_times": {"relaxation_and_ground_state": ["The learned potential PET-MAD, first guess at the structure, which DFT may not use (7 atoms): 14 s on 4 vCPUs (AMD EPYC).", "r²SCAN single point, 5 runs (7 atoms): from 7 s (108 k-points) to 12 s (64 k-points, spin-polarised) on 4 vCPUs (AMD EPYC), summing to 46 s.", "r²SCAN relaxation (7 atoms, 196 k-points, 7 steps): 23 s on 4 vCPUs (AMD EPYC).", "r²SCAN single point with band energies, 2 runs (7 atoms, 196 k-points): 10 s (bands at 14 k-points) and 19 s (bands at 98 k-points) on 4 vCPUs (AMD EPYC).", "r²SCAN+SOC single point with band energies (7 atoms, 108 k-points, bands at 9 k-points): 20 s on 4 vCPUs (AMD EPYC).", "r²SCAN+SOC single point with band energies (7 atoms, 108 k-points, with a search for the band edges over many further k-points): 9 s on 16 vCPUs (AMD EPYC).", "Together these used 11 vCPU-minutes."]}}